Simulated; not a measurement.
{"formula": "ScHf4In5", "space_group": "P4/mmm", "property": "plasma frequency and Fermi velocity", "method": {"name": "r²SCAN", "program": "The DFT code and BoltzTraP2 26.3.1", "known_error": "In our tests on 28 metals, its plasma frequencies missed the measured ones by 13% in the median and were mostly too high, most of all in the magnets Fe and FeSn, at 1.7 and 2.6 times the measured."}, "notes": ["BoltzTraP2 interpolated the bands from 264 irreducible k-points. The sums over the Fermi surface are at 300 K, without spin–orbit coupling. The plasma frequency is Drude's, unscreened. All electrons are taken to have one mean free path λ, which isn't calculated. Correlations that make electrons heavier are left out.", "These are the figures of the magnetic order that is given, and can change much with that order.", "The remaining notes are on the crystal's structure and ground state.", "r²SCAN can give a metal moments that are too large, or that the real one lacks, and can choose the wrong order."], "caution": "The crystal's structure or ground state is in some doubt; see the notes after the results.", "values": {"plasma_frequency_eV": 4.77, "rms_fermi_velocity_1e5_m_per_s": 5.83, "resistivity_times_mean_free_path_1e-16_ohm_m2": 13.3, "lowest_plasma_frequency_eV": 3.42, "highest_plasma_frequency_eV": 5.31, "resistivity_times_mean_free_path_along_best_axis_1e-16_ohm_m2": 10.9, "resistivity_times_mean_free_path_along_worst_axis_1e-16_ohm_m2": 24.3, "spin_polarisation_of_current_percent": 4}, "structure": {"cell": {"a": 3.112, "c": 22.193}, "sites": [["Sc", "1a", 0, 0, 0], ["Hf", "2g", 0, 0, 0.2013], ["Hf", "2g", 0, 0, 0.4001], ["In", "1d", 0.5, 0.5, 0.5], ["In", "2h", 0.5, 0.5, 0.101], ["In", "2h", 0.5, 0.5, 0.3007]], "relaxed_in": "r²SCAN", "starting_structure": "a calculated one from the Alexandria database"}, "ground_state": {"method": "r²SCAN", "program": "dft", "energy_above_hull_meV_per_atom": 0, "magnetic_order": "ferromagnetic", "kind_of_order_is_decided_in_this_method": false}, "notes_on_the_results": {"notes": ["The plasma frequency is 5.31 eV in the ab plane and 3.42 along c, with a root mean square of 4.77.", "The resistivity times λ is 10.9 × 10⁻¹⁶ Ω m² in the ab plane and 24.3 along c, with a harmonic mean of 13.3.", "The mean plasma frequency is 3.43 eV for the majority spin and 3.31 eV for the minority spin, which add in squares. In these sums the two spins have 0.29 and 0.26 states per eV and atom, with root-mean-square velocities of 5.77 and 5.89 × 10⁵ m/s. With one relaxation time, the current's spin polarisation is 4%, in favour of the majority spin.", "The remaining notes are on the crystal's structure and ground state.", "The magnetic order is undecided, since the lowest states are too close to rank with confidence."]}, "run_times": {"this_property": ["r²SCAN single point with band energies, 5 runs (10 atoms, 484 k-points, spin-polarised): from 20 s (bands at 63 k-points) to 47 s (bands at 320 k-points) on 16 vCPUs (AMD EPYC), summing to 2.9 min.", "BoltzTraP2, band interpolation and Boltzmann transport, 3 runs (10 atoms, 19 bands): from 10 s (63 irreducible k-points) to 11 s (264 irreducible k-points) on 4 vCPUs (AMD EPYC), summing to 31 s.", "Together these used 49 vCPU-minutes."]}}